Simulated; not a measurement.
{"formula": "Fe5Pt6Ga", "space_group": "Immm", "property": "Bader charges", "method": {"name": "r²SCAN, with Bader's analysis of the density", "program": "our DFT code", "known_error": "In our tests on over 100 crystals, our DFT code's and VASP's mean charges of an element differed by 0.01 e in the median, and by about 0.3 e at most, in perchlorates, where our DFT code's match a calculation with all the electrons."}, "notes": ["Sites are numbered by element in the order of the structure's list, and are given only where an element's atoms differ by 0.05 e or more.", "A Bader charge is not an oxidation state: in a salt it's usually smaller, and in an alloy it also counts how the atoms share the space.", "Our own script averages the atoms' charges, and gives any maximum of the density on a bond between two like atoms of a non-metal or metalloid to those atoms.", "Electrons between the atoms, as in an electride, count as an atom's unless the density has a maximum there.", "The values leave out spin–orbit coupling.", "The remaining notes are on the crystal's structure and ground state.", "r²SCAN puts the magnetic metals Cr, Fe and Co too low in energy beside many of their compounds, so one that has been made can seem unstable, most of all where that element is among its competing phases.", "r²SCAN can give a metal moments that are too large, or that the real one lacks, and can choose the wrong order."], "structure": {"cell": {"a": 3.905, "b": 7.335, "c": 11.771}, "sites": [["Fe", "2a", 0, 0, 0], ["Fe", "4i", 0, 0, 0.3204], ["Fe", "4j", 0.5, 0, 0.1573], ["Pt", "4h", 0, 0.2373, 0.5], ["Pt", "8l", 0, 0.2556, 0.1676], ["Ga", "2d", 0.5, 0, 0.5]], "relaxed_in": "r²SCAN", "starting_structure": "a calculated one from the Alexandria database"}, "values": {"mean_charges_e": {"Fe": 0.79, "Pt": -0.79, "Ga": 0.8}, "charges_of_unlike_sites_e": {"Fe1": 0.76, "Fe2": 0.85, "Fe3": 0.74}, "mean_basin_volumes_Å3": {"Fe": 10.1, "Pt": 17.9, "Ga": 10.4}}, "ground_state": {"method": "r²SCAN", "program": "our DFT code", "energy_above_hull_meV_per_atom": 8, "magnetic_order": "ferromagnetic"}, "run_times": {"this_property": ["Our DFT code, r²SCAN single point with Bader charges (12 atoms, 540 k-points, spin-polarised): 57 s on 16 vCPUs (AMD EPYC)."]}}